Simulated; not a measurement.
{"formula": "CsNd2CuSe4", "space_group": "Cmcm", "property": "Bader charges", "method": {"name": "r²SCAN+rVV10, with Bader's analysis of the density", "program": "our DFT code", "known_error": "In our tests on ten compounds of lanthanides with 4f in the core, our DFT code's charge on the lanthanide was 0.03 to 0.08 e higher than VASP's, and no other element's differed by more."}, "notes": ["Sites are numbered by element in the order of the structure's list, and are given only where an element's atoms differ by 0.05 e or more.", "A Bader charge is not an oxidation state: in a salt it's usually smaller, and in an alloy it also counts how the atoms share the space.", "Our own script averages the atoms' charges, and gives any maximum of the density on a bond between two like atoms of a non-metal or metalloid to those atoms.", "The remaining notes are on the crystal's structure and ground state.", "Nd is calculated as trivalent, with its 4f electrons held in the core, so their moment and levels are left out. Its PAW file is pslibrary's, regenerated with an added f projector that was set by agreement with VASP.", "r²SCAN+rVV10 puts Cu's and Ag's filled d levels too high, so such a compound's gap is typically 0.6 to 1.1 eV too narrow, and can close."], "structure": {"cell": {"a": 4.233, "b": 14.82, "c": 14.625}, "sites": [["Cs", "4c", 0, 0.1054, 0.25], ["Nd", "8f", 0, 0.3653, 0.061], ["Cu", "4c", 0, 0.8346, 0.25], ["Se", "4a", 0, 0, 0], ["Se", "4c", 0, 0.4218, 0.25], ["Se", "8f", 0, 0.2603, 0.6118]], "relaxed_in": "r²SCAN+rVV10", "starting_structure": "a calculated one from the Materials Project"}, "values": {"mean_charges_e": {"Cs": 0.77, "Nd": 1.87, "Cu": 0.35, "Se": -1.22}, "charges_of_unlike_sites_e": {"Se1": -1.34, "Se2": -1.1, "Se3": -1.21}, "mean_basin_volumes_Å3": {"Cs": 34.6, "Nd": 20.1, "Cu": 15.1, "Se": 34.9}}, "ground_state": {"method": "r²SCAN+rVV10", "program": "our DFT code", "energy_above_hull_meV_per_atom": 0, "magnetic_order_without_4f_moments": "none"}, "run_times": {"this_property": ["Our DFT code, r²SCAN+rVV10 single point with Bader charges (16 atoms, 80 k-points): 62 s on 4 vCPUs (AMD EPYC)."]}}